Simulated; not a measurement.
{"formula": "BaY2CuO5", "space_group": "Pnma", "property": "altermagnetism and spin splitting", "method": {"name": "r²SCAN+U (U = 3 eV on Cu)", "program": "dft", "known_error": "Its classing of a given order agreed with a second analysis for all 137 antiferromagnets in our tests, so it is as sure as the calculated order and structure."}, "notes": ["In the calculated order, spins are opposed in half of the Cu–Cu pairs at 5.06 Å and in all at 5.66 Å. The real crystal's pattern can be another.", "The remaining notes are on the crystal's structure and ground state.", "In our tests on ten oxides and oxychlorides of divalent Cu, the gap in r²SCAN with a U missed measured ones by 0.4 eV on average, and was from 1.0 too narrow to 0.4 too wide.", "r²SCAN+U can choose the wrong magnetic order, or give one to a crystal that really has none."], "values": {"is_altermagnet": false, "largest_spin_moment_within_a_sphere_μB": 0.65, "best_other_order_less_best_altermagnet_meV_per_magnetic_atom": -2.1}, "measured": ["Measured: ordered moment 0.55 μB (orthorhombic Pnma, for Cu, neutron diffraction)."], "structure": {"cell": {"a": 12.169, "b": 5.665, "c": 7.154}, "sites": [["Ba", "4c", 0.0952, 0.25, 0.0694], ["Y", "4c", 0.212, 0.25, 0.6155], ["Y", "4c", 0.426, 0.25, 0.8962], ["Cu", "4c", 0.34, 0.25, 0.2856], ["O", "4c", 0.4, 0.25, 0.5815], ["O", "8d", 0.0677, 0.507, 0.6644], ["O", "8d", 0.2279, 0.0046, 0.3557]], "relaxed_in": "r²SCAN+U (U = 3 eV on Cu)", "starting_structure": "a measured one from the Crystallography Open Database"}, "ground_state": {"method": "r²SCAN+U", "program": "dft", "energy_above_hull_meV_per_atom": 0, "magnetic_order": "antiferromagnetic"}, "notes_on_the_results": {"notes": ["It isn't an altermagnet, since a translation takes one spin's atoms to the other's, which makes the two spins' bands the same at every k-point. Of the orders that were searched, the best altermagnet lies 2.1 meV per Cu higher. That compares the best order of each sort on the structure and k-points of the search's rougher runs, and so leaves out what each gains by relaxing."]}}